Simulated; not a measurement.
{"formula": "Tb2Ti2O7", "space_group": "Fd-3m", "property": "Seebeck coefficient against doping and temperature", "of": {"carriers": "holes"}, "method": {"name": "Boltzmann equation at a constant relaxation time, on r²SCAN's bands with spin–orbit coupling", "program": "VASP 6.6.1 and BoltzTraP2 26.3.1", "known_error": "In our only tests with gaps over 1 eV in r²SCAN, on three oxides and TiCoSb, whose gaps reach 2.2 eV, it fell short of all 14 measured coefficients, typically by a third."}, "notes": ["The bands are VASP's, with its own PAW files, since our DFT code can't give spin–orbit coupling with the PAW files that we made to hold 4f in the core. So their gap without the coupling can differ from the ground state's.", "BoltzTraP2 interpolated the bands from 68 k-points that symmetry leaves distinct, and misses further points near the edges by about 3 meV.", "Each mass is that of one parabolic band with as many holes and the same conductivity or Seebeck coefficient.", "While one sign of carrier conducts, the coefficient depends on how the relaxation time changes with energy, and not on its length. The second set of values has scattering in proportion to the density of states, which in doped crystals missed measurements by more, nearly always falling short, and sometimes had the wrong sign.", "Doping only moves the Fermi level in the static crystal's bands, which is crude at 10²¹ per cm³. Phonon drag and polarons are left out, and whether the crystal can be so doped or so heated isn't calculated.", "The remaining notes are on the crystal's structure and ground state.", "A real form can lie above another if it is made at high pressure or temperature. DFT can also misrank two forms, as r²SCAN puts rutile above anatase, and hcp Co above bcc.", "Tb is calculated as trivalent, with its 4f electrons held in the core, so their moment and levels are left out. Its PAW file is pslibrary's, regenerated with an added f projector that was set by agreement with VASP.", "Tb's filled 4f level can really lie above the anions' bands, and narrow the gap greatly.", "The gap in r²SCAN is usually too narrow, unless a real 4f level lies inside it."], "caution": "Some of these results are doubtful; see the notes after them.", "values": {"net_doping_per_cm3": [1e+18, 1e+19, 1e+20, 1e+21], "seebeck_coefficient_microvolt_per_K": {"300 K": [707, 508, 313, 135], "600 K": [780, 582, 384, 188], "900 K": [808, 610, 412, 212]}, "seebeck_coefficient_with_scattering_by_density_of_states_microvolt_per_K": {"300 K": [647, 449, 254, 86], "600 K": [736, 537, 340, 152], "900 K": [792, 594, 396, 205]}, "conductivity_over_relaxation_time_1e18_per_ohm_m_s": {"300 K": [0.021, 0.21, 2.1, 20], "600 K": [0.017, 0.17, 1.7, 15], "900 K": [0.013, 0.13, 1.3, 12]}, "fermi_level_below_the_valence_band_top_eV": {"300 K": [-0.15, -0.09, -0.03, 0.05], "600 K": [-0.36, -0.24, -0.12, 0.01], "900 K": [-0.59, -0.41, -0.23, -0.04]}, "conductivity_mass_in_electron_masses": {"300 K": [1.3, 1.3, 1.3, 1.4], "600 K": [1.7, 1.7, 1.7, 1.8], "900 K": [2.2, 2.2, 2.2, 2.4]}, "seebeck_mass_in_electron_masses": {"300 K": [5.2, 5.2, 5.2, 5.3], "600 K": [4.6, 4.6, 4.6, 4.3], "900 K": [3.8, 3.8, 3.8, 3.6]}, "highest_power_factor_over_relaxation_time_1e10_W_per_m_K2_s": {"300 K": 36, "600 K": 54, "900 K": 53}, "doping_at_that_power_factor_per_cm3": {"300 K": 8e+20, "600 K": 1e+21, "900 K": 1e+21}, "seebeck_coefficient_at_that_power_factor_microvolt_per_K": {"300 K": 151, "600 K": 188, "900 K": 212}, "gap_of_these_bands_eV": 3.28}, "structure": {"origin_choice": 2, "cell": {"a": 10.119}, "sites": [["Tb", "16c", 0, 0, 0], ["Ti", "16d", 0.5, 0.5, 0.5], ["O", "8a", 0.125, 0.125, 0.125], ["O", "48f", 0.4208, 0.125, 0.125]], "relaxed_in": "r²SCAN", "starting_structure": "a calculated one from the Materials Project"}, "ground_state": {"method": "r²SCAN", "program": "our DFT code", "energy_above_hull_meV_per_atom": 16, "magnetic_order_without_4f_moments": "none"}, "notes_on_the_results": {"notes": ["The bands have a gap of 3.28 eV, against a gap of 3.28 eV without spin–orbit coupling. The 4f electrons of Tb are held in the core. That leaves out their moments, which would scatter the carriers, and their levels, which may lie in the gap and trap them.", "Within 0.3 eV of their top, the valence bands have maxima at X (3 valleys, shared by 2 bands), at Γ (one valley, shared by 2 bands) and at Γ (one valley, 0.05 eV lower). Valleys with a barrier of under 15 meV between them count as one.", "The highest power factor is sought among the dopings of 10¹⁷ to 10²¹ per cm³ that give the coefficient the carriers' own sign, and leave the Fermi level within 0.5 eV of the gap. At 600 and 900 K it is still rising at one of those limits.", "The remaining notes are on the crystal's structure and ground state.", "The crystal lies 16 meV per atom above another structure of this formula, one from the Materials Project in space group P2_1."]}, "run_times": {"this_property": ["VASP, r²SCAN single point, 2 runs (22 atoms): 2.1 min (3×3×3 k-mesh, light settings) and 7.3 min (5×5×5 k-mesh) on 4 vCPUs.", "VASP, r²SCAN single point with band energies (22 atoms, 4×4×4 k-mesh, bands at 25 k-points): 12 min on 4 vCPUs (Intel Xeon).", "VASP, r²SCAN+SOC single point with band energies, 3 runs (22 atoms, 4×4×4 k-mesh): from 21 min (bands at 16 k-points) to 68 min (bands at 68 k-points) on 16 vCPUs (AMD EPYC), summing to 1.9 h.", "BoltzTraP2, band interpolation and Boltzmann transport (22 atoms, 23 bands, 68 irreducible k-points): 7 s on 4 vCPUs (AMD EPYC).", "BoltzTraP2, band interpolation and search for valleys (22 atoms, 23 bands, 68 irreducible k-points): 3 s on 4 vCPUs (AMD EPYC).", "Together these used 31 vCPU-hours."]}}